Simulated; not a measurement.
{"formula": "Cs3CeAc2Te6", "space_group": "C2/m", "property": "relaxed structure and formation energy", "method": {"name": "r²SCAN+rVV10", "program": "dft", "known_error": "On compounds with a large volume per atom in our tests, it missed measured formation enthalpies by 0.06 eV per atom and volumes by 1.7% on average."}, "notes": ["A learned potential took the relaxation's first steps, and DFT finished it. No distortion of lower symmetry was looked for, except any that an order of spins or orbitals brings, so the crystal may be unstable against one.", "The values with spin–orbit coupling rest on a further run, with no atom moved and the spins started along c. All the others leave it out.", "The hull is built from a list of measured and predicted phases of these elements, in the same method. Most of those were relaxed by a learned potential and then loosely by DFT, which in a few left the potential's cell as it was.", "A label such as Cs1 counts that element's sites, in the structure's order.", "The formation energy is relative to bcc Cs, fcc Ce, fcc Ac and trigonal Te.", "Our list of phases has no other structure of this formula, so none was compared.", "r²SCAN leaves the 4f electron of trivalent Ce at the Fermi level, which can make an insulator a metal. A partly filled 4f shell has several states in r²SCAN, and a calculation can end in one that is up to 0.1 eV per atom above the lowest.", "Actinium has no stable isotope, so this crystal is radioactive.", "r²SCAN+rVV10 can choose the wrong magnetic order, or give one to a crystal that really has none.", "The moment on Ce is the spin alone, without the orbital moment, which opposes the spin and is usually larger."], "caution": "Some of these results are doubtful; see the notes after them.", "structure": {"cell": {"a": 8.329, "b": 14.426, "c": 9.297, "beta": 107.39}, "sites": [["Cs", "2a", 0, 0, 0], ["Cs", "4g", 0, 0.3307, 0], ["Ce", "2d", 0, 0.5, 0.5], ["Ac", "4h", 0, 0.1664, 0.5], ["Te", "4i", 0.244, 0, 0.7029], ["Te", "8j", 0.2291, 0.338, 0.7017]], "relaxed_in": "r²SCAN+rVV10", "before_relaxation": {"source": "a calculated one from the Alexandria database", "space_group": "C2/m", "cell": {"a": 8.412, "b": 14.566, "c": 9.38, "beta": 107.42}, "sites": [["Cs", "2a", 0, 0, 0], ["Cs", "4g", 0, 0.3314, 0], ["Ce", "2d", 0, 0.5, 0.5], ["Ac", "4h", 0, 0.1664, 0.5], ["Te", "4i", 0.2428, 0, 0.6994], ["Te", "8j", 0.2281, 0.338, 0.6986]]}}, "values": {"formation_energy_eV_per_atom": -1.744, "energy_above_hull_meV_per_atom": 3, "cohesive_energy_eV_per_atom": 4.19, "band_gap_eV": 1.09, "gap_is_direct": true, "least_direct_gap_eV": 1.09, "density_g_per_cm3": 5.48, "volume_Å3_per_atom": 44.42, "magnetic_order": "ferromagnetic", "kind_of_order_is_decided_in_this_method": false, "net_moment_μB_per_formula_unit": 1.0, "formation_energy_with_spin_orbit_eV_per_atom": -1.737, "band_gap_with_spin_orbit_eV": 1.02, "dimensions_of_bonding": 3, "is_polar": false, "nearest_neighbours_Å": {"Ce–Te": 3.24, "Ac–Te": 3.34, "Cs–Te": 3.81}, "neighbours": {"Cs1": "6 Te (4 at 3.81 and 2 at 3.89 Å) [CsTe₆ octahedron, angles 76 to 104°]", "Cs2": "6 Te (2 at 3.81, 2 at 3.82 and 2 at 3.87 Å) [CsTe₆ octahedron, angles 75 to 103°]", "Ce": "6 Te at 3.24 Å [CeTe₆ octahedron]", "Ac": "6 Te at 3.34 Å [AcTe₆ octahedron, angles 84 to 94°]", "Te1": "1 Ce at 3.24 Å, 2 Ac at 3.34 Å and 3 Cs (2 at 3.82 and 1 at 3.89 Å)", "Te2": "1 Ce at 3.24 Å, 2 Ac at 3.34 Å and 3 Cs (2 at 3.81 and 1 at 3.87 Å)"}, "lowest_mixture_of_other_formulas": [{"formula": "CsAcTe2", "space_group": "R-3m", "share_of_atoms": 0.667, "formation_energy_eV_per_atom": -1.78, "structure_is_by_analogy": true}, {"formula": "CsCeTe2", "space_group": "R-3m", "share_of_atoms": 0.333, "formation_energy_eV_per_atom": -1.679, "structure_is_by_analogy": true}], "energy_above_that_mixture_meV_per_atom": 3}, "notes_on_the_results": {"notes": ["Through its 6 Te, Ce shares edges with 6 Ac. Through its 6 Te, Ac shares edges with 3 Ce and 3 Ac. That count leaves out Cs.", "The magnetic order is undecided, since the lowest states are too close to rank with confidence. The spins lie 8.3 Å or more apart and hardly couple, so they would be paramagnetic at all but the lowest temperatures.", "The band gap is direct, at the zone-boundary point k = (0, 1, 0.5). Both edges of the gap belong to the majority spin. The valence bands are as high at the zone-boundary point k = (0, 1, 0), to within 0.01 eV. Here k is in the reciprocal axes of the conventional cell.", "Beside the open 4f shell of trivalent Ce, the gap in r²SCAN+rVV10 usually opens at the 4f levels, and one of this size was typically a third of HSE06's in our tests."]}, "run_times": {"relaxation_and_ground_state": ["The learned potential PET-MAD, first guess at the structure, which DFT may not use (12 atoms): 17 s on 4 vCPUs (AMD EPYC).", "r²SCAN+rVV10 single point, 7 runs (spin-polarised): from 26 s (12 atoms, 3×3×3 k-mesh, light settings) to 55 s (24 atoms, 12 k-points, light settings) on 16 vCPUs (Intel Xeon), summing to 5.2 min.", "r²SCAN+rVV10 single point, 5 runs (12 atoms, light settings): from 54 s (3×3×3 k-mesh) to 1.9 min (24 k-points, spin-polarised) on 4 vCPUs (Intel Xeon), summing to 8.0 min.", "r²SCAN+rVV10 relaxation, 4 runs (spin-polarised): from 2.3 min (12 atoms, 84 k-points, 2 steps) to 12 min (24 atoms, 48 k-points, 2 steps) on 16 vCPUs (Intel Xeon), summing to 22 min.", "r²SCAN+rVV10 single point with band energies, 3 runs (12 atoms, spin-polarised): from 44 s (16 k-points, bands at 14 k-points) to 2.9 min (96 k-points, bands at 64 k-points) on 16 vCPUs (Intel Xeon), summing to 5.7 min.", "r²SCAN+rVV10+SOC single point with band energies (12 atoms, 16 k-points, bands at 14 k-points): 3.3 min on 16 vCPUs (Intel Xeon).", "Together these used 10 vCPU-hours."]}}